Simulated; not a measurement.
{"series": "Ions by the loss of OH from the sulfonic acids RSO3H, in the gas", "what_changes": "the group R", "about": "These values are gathered from the members' own records, and the series may have further members that aren't given here. A pair of members is compared in the methods that have both. The methods disagree on it if two put it in opposite orders, each by more than any stated margin, and it's otherwise too close to tell if one is within that margin. Signs are counted likewise. A percentage is null where the mean size is within the margin. Agreement between methods doesn't show that they're right.", "quantities": [{"quantity": "the threshold at 0 K of dissociative attachment, with the electron on what is lost, in eV", "methods_and_checks": ["A threshold is the least energy that an electron has to bring for the parts at rest, with no barrier or resonance calculated, and a negative one means that the step gives out energy. Single points in PySCF, in a triple-zeta basis with diffuse functions (quadruple zeta for CCSD(T)), on ωB97X-D3(BJ) structures, with a shared spin–orbit shift and, unless the value is vertical, zero-point energy. A member may never have been made. Each ion has the lowest form that any start reached. Other isomers weren't searched for, and may lie lower. Thresholds of attachment aren't checked against measurements."], "members": [{"member": "e⁻ + H2SO4 → SO2(OH) + OH⁻", "ωB97M-V": 2.17, "PBE0-D3(BJ)": 2.16, "r²SCAN-D4": 2.0, "B2GP-PLYP-D3(BJ)": 2.01, "CCSD(T)": 2.12}, {"member": "e⁻ + FSO3H → SO2F + OH⁻", "ωB97M-V": 2.2, "PBE0-D3(BJ)": 2.2, "r²SCAN-D4": 2.04, "B2GP-PLYP-D3(BJ)": 2.05, "CCSD(T)": 2.16}, {"member": "e⁻ + MeSO3H → CH3SO2 + OH⁻", "ωB97M-V": 2.05, "PBE0-D3(BJ)": 2.05, "r²SCAN-D4": 1.92, "B2GP-PLYP-D3(BJ)": 1.91, "CCSD(T)": 2.01}, {"member": "e⁻ + CF3SO3H → CF3SO2 + OH⁻", "ωB97M-V": 2.03, "PBE0-D3(BJ)": 2.03, "r²SCAN-D4": 1.89, "B2GP-PLYP-D3(BJ)": 1.9, "CCSD(T)": 2.01}], "agreement": {"margin": 0.05, "all methods": {"on_each_member's_sign": {"agree": 4, "disagree": 0}, "on_each_pair's_order": {"agree": 4, "disagree": 0, "too_close_to_tell": 2}}, "PBE0-D3(BJ) against ωB97M-V": {"on_each_member's_sign": {"agree": 4, "disagree": 0}, "on_each_pair's_order": {"agree": 4, "disagree": 0, "too_close_to_tell": 2}, "mean_difference": -0.0025, "mean_absolute_difference_as_percent_of_the_mean_size": 0.1, "mean_absolute_difference_in_changes_between_members_as_percent_of_their_mean_size": 4.8}, "r²SCAN-D4 against ωB97M-V": {"on_each_member's_sign": {"agree": 4, "disagree": 0}, "on_each_pair's_order": {"agree": 4, "disagree": 0, "too_close_to_tell": 2}, "mean_difference": -0.15, "mean_absolute_difference_as_percent_of_the_mean_size": 7.1, "mean_absolute_difference_in_changes_between_members_as_percent_of_their_mean_size": 22.2}, "B2GP-PLYP-D3(BJ) against ωB97M-V": {"on_each_member's_sign": {"agree": 4, "disagree": 0}, "on_each_pair's_order": {"agree": 4, "disagree": 0, "too_close_to_tell": 2}, "mean_difference": -0.145, "mean_absolute_difference_as_percent_of_the_mean_size": 6.9, "mean_absolute_difference_in_changes_between_members_as_percent_of_their_mean_size": 15.9}, "CCSD(T) against ωB97M-V": {"on_each_member's_sign": {"agree": 4, "disagree": 0}, "on_each_pair's_order": {"agree": 4, "disagree": 0, "too_close_to_tell": 2}, "mean_difference": -0.0375, "mean_absolute_difference_as_percent_of_the_mean_size": 1.8, "mean_absolute_difference_in_changes_between_members_as_percent_of_their_mean_size": 14.3}}}, {"quantity": "the threshold at 0 K of dissociative ionisation, in eV", "methods_and_checks": ["A threshold is the least energy that an electron has to bring for the parts at rest, with no barrier or resonance calculated, and a negative one means that the step gives out energy. Single points in PySCF, in a triple-zeta basis with diffuse functions (quadruple zeta for CCSD(T)), on ωB97X-D3(BJ) structures, with a shared spin–orbit shift and, unless the value is vertical, zero-point energy. A member may never have been made. Each ion has the lowest form that any start reached. Other isomers weren't searched for, and may lie lower. The check that follows covers only the members that are marked as within it. On 16 measured thresholds of dissociative ionisation (of halomethanes, three hydrides and three carbonyls), ωB97M-V is off by a mean of 0.25 eV (2.1%), which passes the limit of 3% that was set beforehand, as do its trends."], "members": [{"member": "e⁻ + H2SO4 → SO2(OH)⁺ + OH + 2 e⁻", "ωB97M-V": 13.41, "PBE0-D3(BJ)": 13.38, "r²SCAN-D4": 13.22, "B2GP-PLYP-D3(BJ)": 13.29, "CCSD(T)": 13.4}, {"member": "e⁻ + FSO3H → SO2F⁺ + OH + 2 e⁻", "ωB97M-V": 14.54, "PBE0-D3(BJ)": 14.53, "r²SCAN-D4": 14.36, "B2GP-PLYP-D3(BJ)": 14.42, "CCSD(T)": 14.51}, {"member": "e⁻ + MeSO3H → CH3SO2⁺ + OH + 2 e⁻", "ωB97M-V": 12.5, "PBE0-D3(BJ)": 12.49, "r²SCAN-D4": 12.36, "B2GP-PLYP-D3(BJ)": 12.38, "CCSD(T)": 12.51}, {"member": "e⁻ + CF3SO3H → CF3SO2⁺ (as loosely held pieces) + OH + 2 e⁻", "note": "CF3SO2⁺ has 1 stretched or broken S–C bond (2.95 Å). Without the long bond, its pieces are O2S (Hirshfeld charge +0.11) and CF3 (Hirshfeld charge +0.89). So this value isn't comparable with an intact ion's.", "ωB97M-V": 13.1, "PBE0-D3(BJ)": 13.22, "r²SCAN-D4": 13.11, "B2GP-PLYP-D3(BJ)": 13.03, "CCSD(T)": 13.2}], "agreement": {"margin": 0.05, "all methods": {"on_each_member's_sign": {"agree": 4, "disagree": 0}, "on_each_pair's_order": {"agree": 6, "disagree": 0}}, "PBE0-D3(BJ) against ωB97M-V": {"on_each_member's_sign": {"agree": 4, "disagree": 0}, "on_each_pair's_order": {"agree": 6, "disagree": 0}, "mean_difference": 0.0175, "mean_absolute_difference_as_percent_of_the_mean_size": 0.3, "mean_absolute_difference_in_changes_between_members_as_percent_of_their_mean_size": 7.0}, "r²SCAN-D4 against ωB97M-V": {"on_each_member's_sign": {"agree": 4, "disagree": 0}, "on_each_pair's_order": {"agree": 6, "disagree": 0}, "mean_difference": -0.125, "mean_absolute_difference_as_percent_of_the_mean_size": 1.0, "mean_absolute_difference_in_changes_between_members_as_percent_of_their_mean_size": 10.0}, "B2GP-PLYP-D3(BJ) against ωB97M-V": {"on_each_member's_sign": {"agree": 4, "disagree": 0}, "on_each_pair's_order": {"agree": 6, "disagree": 0}, "mean_difference": -0.107, "mean_absolute_difference_as_percent_of_the_mean_size": 0.8, "mean_absolute_difference_in_changes_between_members_as_percent_of_their_mean_size": 2.3}, "CCSD(T) against ωB97M-V": {"on_each_member's_sign": {"agree": 4, "disagree": 0}, "on_each_pair's_order": {"agree": 6, "disagree": 0}, "mean_difference": 0.0175, "mean_absolute_difference_as_percent_of_the_mean_size": 0.3, "mean_absolute_difference_in_changes_between_members_as_percent_of_their_mean_size": 6.4}}}, {"quantity": "the threshold at 0 K of dissociative attachment, with the electron on what remains, in eV", "methods_and_checks": ["A threshold is the least energy that an electron has to bring for the parts at rest, with no barrier or resonance calculated, and a negative one means that the step gives out energy. Single points in PySCF, in a triple-zeta basis with diffuse functions (quadruple zeta for CCSD(T)), on ωB97X-D3(BJ) structures, with a shared spin–orbit shift and, unless the value is vertical, zero-point energy. A member may never have been made. Each ion has the lowest form that any start reached. Other isomers weren't searched for, and may lie lower. Thresholds of attachment aren't checked against measurements."], "members": [{"member": "e⁻ + H2SO4 → SO2(OH)⁻ + OH", "ωB97M-V": 0.58, "PBE0-D3(BJ)": 0.68, "r²SCAN-D4": 0.64, "B2GP-PLYP-D3(BJ)": 0.53, "CCSD(T)": 0.61}, {"member": "e⁻ + FSO3H → SO2F⁻ + OH", "ωB97M-V": 0.01, "PBE0-D3(BJ)": 0.11, "r²SCAN-D4": 0.08, "B2GP-PLYP-D3(BJ)": -0.04, "CCSD(T)": 0.06}, {"member": "e⁻ + MeSO3H → CH3SO2⁻ + OH", "ωB97M-V": 1.3, "PBE0-D3(BJ)": 1.36, "r²SCAN-D4": 1.34, "B2GP-PLYP-D3(BJ)": 1.26, "CCSD(T)": 1.31}, {"member": "e⁻ + CF3SO3H → CF3SO2⁻ + OH", "ωB97M-V": 0.26, "PBE0-D3(BJ)": 0.36, "r²SCAN-D4": 0.36, "B2GP-PLYP-D3(BJ)": 0.23, "CCSD(T)": 0.29}], "agreement": {"margin": 0.05, "all methods": {"on_each_member's_sign": {"agree": 3, "disagree": 0, "too_close_to_tell": 1}, "on_each_pair's_order": {"agree": 6, "disagree": 0}}, "PBE0-D3(BJ) against ωB97M-V": {"on_each_member's_sign": {"agree": 3, "disagree": 0, "too_close_to_tell": 1}, "on_each_pair's_order": {"agree": 6, "disagree": 0}, "mean_difference": 0.09, "mean_absolute_difference_as_percent_of_the_mean_size": 16.7, "mean_absolute_difference_in_changes_between_members_as_percent_of_their_mean_size": 2.9}, "r²SCAN-D4 against ωB97M-V": {"on_each_member's_sign": {"agree": 3, "disagree": 0, "too_close_to_tell": 1}, "on_each_pair's_order": {"agree": 6, "disagree": 0}, "mean_difference": 0.0675, "mean_absolute_difference_as_percent_of_the_mean_size": 12.6, "mean_absolute_difference_in_changes_between_members_as_percent_of_their_mean_size": 4.5}, "B2GP-PLYP-D3(BJ) against ωB97M-V": {"on_each_member's_sign": {"agree": 3, "disagree": 0, "too_close_to_tell": 1}, "on_each_pair's_order": {"agree": 6, "disagree": 0}, "mean_difference": -0.0425, "mean_absolute_difference_as_percent_of_the_mean_size": 7.9, "mean_absolute_difference_in_changes_between_members_as_percent_of_their_mean_size": 1.7}, "CCSD(T) against ωB97M-V": {"on_each_member's_sign": {"agree": 3, "disagree": 0, "too_close_to_tell": 1}, "on_each_pair's_order": {"agree": 6, "disagree": 0}, "mean_difference": 0.03, "mean_absolute_difference_as_percent_of_the_mean_size": 5.6, "mean_absolute_difference_in_changes_between_members_as_percent_of_their_mean_size": 2.9}}}]}